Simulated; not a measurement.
{"formula": "Pb2ZrTiO6", "space_group": "I4mm", "property": "phonon-limited carrier mobility", "of": {"carriers": "electrons"}, "method": {"name": "An attempt at the iterated Boltzmann equation with all phonons and electron–phonon matrix elements in PBEsol at the structure given, dipoles and quadrupoles included, on bands that our own script fitted to HSE06's, with spin–orbit coupling in the bands but not in the permittivities", "program": "ABINIT 10.8.3, and our DFT code for HSE06's bands", "known_error": "In our tests it found imaginary phonons in several crystals that exist at 300 K, among them halides of silver and thallium, and cubic perovskites."}, "notes": ["The mobility is the ordered model's. Order can split the bands' edges, and scattering by disorder is left out, so the disordered alloy's may be several times lower.", "In an oxide whose conduction band is made of d states, as this one's may be, the electrons drag a distortion of the lattice along. This calculation leaves that out, and gave two such oxides five and eight times their measured mobilities.", "Spin–orbit coupling, which the permittivities lack, can bring the bands' edges up to about 1 eV closer with so heavy an element, so the electronic permittivity may be too low.", "The remaining notes are on the crystal's structure and ground state.", "The gap in r²SCAN is typically 20 to 30% too narrow, by our tests."], "caution": "Some of these results are doubtful; see the notes after them.", "values": {"drift_mobility_300K_cm2_per_V_s": null}, "structure": {"cell": {"a": 5.679, "c": 8.428}, "sites": [["Pb", "4b", 0, 0.5, 0], ["Zr", "2a", 0, 0, 0.2235], ["Ti", "2a", 0, 0, 0.7208], ["O", "2a", 0, 0, 0.4527], ["O", "2a", 0, 0, 0.9351], ["O", "8c", 0.2427, 0.2427, 0.6829]], "relaxed_in": "r²SCAN", "starting_structure": "an ordered model of a disordered alloy, made by putting other elements into a structure from the Materials Project or the Crystallography Open Database and relaxing it with the learned potential PET-OMat"}, "ground_state": {"method": "r²SCAN", "program": "our DFT code", "energy_above_hull_meV_per_atom": 31, "magnetic_order": "none"}, "notes_on_the_results": {"notes": ["No value is given, since the crystal has imaginary phonons in PBEsol at this structure, which wasn't relaxed in PBEsol. The crystal may distort, or be held by its atoms' own motion, or PBEsol may be wrong at this structure.", "The run's numbers follow all the same, and may be far off. Its mobility at 300 K came out at 110 cm²/(V s) as a mean over directions, with 96 in the basal plane and 120 along c. The imaginary phonons, which reach about 2.4i meV, are left out of the scattering. Real phonons near zero energy scatter too strongly, since nothing here stiffens them as the atoms' own motion would at 300 K.", "The electrons lie in one valley at the zone-boundary point k = (0, 0, 1) in the cell's reciprocal vectors. The band's next minimum is 0.36 eV further from the gap, in one valley at Γ.", "Averaged over the electrons at 300 K, their conductivity mass is 0.36 mₑ as a mean over directions and their density-of-states mass 0.41 mₑ. The mobility and that conductivity mass imply that they lose their momentum every 22 fs.", "With PBEsol's gap widened by 1.09 eV, as much as HSE06 widens it, and without spin–orbit coupling, the electronic permittivity is 5.8 as a mean over directions. The highest phonon has 98 meV.", "With a third as many wavevectors for the carriers, the mobility is 20% higher, so a finer mesh would probably lower it further.", "The remaining notes are on the crystal's structure and ground state.", "Another structure of this formula, one from the Materials Project in space group P4mm, lies 10 meV per atom below the crystal."]}, "run_times": {"this_property": ["ABINIT, PBEsol search for band valleys with its ground state (10 atoms, bands with spin–orbit coupling): 92 min on 32 vCPUs (AMD EPYC).", "ABINIT, PBEsol DFPT electron–phonon coupling with its ground state and iterative Boltzmann mobilities, completed despite an imaginary phonon (10 atoms, 3×3×3 q-mesh, k-meshes up to 46×46×46 near the band edge, bands with spin–orbit coupling): 4.3 h on 60 vCPUs (Intel Xeon)."]}}